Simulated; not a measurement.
{"material": "perovskite SrTiO₃ with 4 Bi for Sr and 4 Sc for Ti in 8 formula units, with its cations in a quasi-random order, stress-free", "wanted": "its permittivity, soft modes and gap, as a capacitor's dielectric", "series": ["perovskite SrTiO₃ with 4 M for Sr and 4 Sc for Ti in 8 formula units, with its cations in a quasi-random order, stress-free: M changes", "perovskite SrTiO₃ with n times 1 Bi for Sr and 1 Sc for Ti, with its cations in a quasi-random order, stress-free: the share changes", "perovskite ATiO₃ with 4 Bi for A and 4 Sc for Ti in 8 formula units, with its cations in a quasi-random order, stress-free: A changes"], "method": "Plane-wave PAW DFT in VASP 6.6.1 (a patched build, r10 and r13), at 0 K and without spin, in a neutral periodic cell, Sr₄Bi₄Ti₄Sc₄O₂₄. It has a cutoff of 600 eV, mostly the GW potentials, a correction for Pulay stress, and 8 k-points, moved a quarter of a step off Γ. Its cations' order is the one in that cell whose pair correlations are nearest to a random alloy's. The learned potential PET-MAD searched for distortions from 34 shaken starts, and PBEsol relaxed its lowest minimum. As the cell repeats, its added Bi and Sc atoms form an endless network of sites under 4 Å apart. Each functional relaxed the atoms and the lattice itself, and went on downhill wherever a vibration at Γ was unstable, alone or with a strain, whose stiffness was taken from the learned potential. So only distortions with this cell's period were tried. Force constants are by central differences: along all 117 directions in PBEsol, and along the soft and polar ones (19 in r²SCAN+rVV10 and 23 in the LDA) in the others, with PBEsol's between the rest. Optical permittivities and Born charges are by perturbation theory, which VASP doesn't have for meta-GGAs. So each permittivity that is labelled r²SCAN+rVV10 has that functional's structure and forces, but PBEsol's optical part and Born charges on that structure. For fields of 1 MV/cm, the atoms are relaxed at fixed strain under the field's forces on their zero-field Born charges, with the symmetry that the field leaves. Gaps are on a finer mesh through Γ. A hybrid's is for the r²SCAN+rVV10 structure, as PBEsol's gap there plus the hybrid's change from it on a coarse mesh. The dielectric-dependent hybrid is PBE0 with its share of exact exchange set to 1 over PBEsol's mean optical permittivity there.", "definitions": "Permittivities are relative and at fixed strain, for one domain with classical ions at 0 K, and have no part from moving walls, hopping defects or carriers. a, b and c are the conventional axes of the ideal perovskite structure, as this cell deforms them. Where it shears them, values along a, b and c are along the three perpendicular directions that lie nearest to them. A mean is a third of the trace. A numerical range is for every force constant being 0.1 eV/Å² stiffer or softer, and a permittivity is given as over a value where a direction that carries a dipole is too flat to resolve. The permittivity between two fields is the change in electric displacement over the change in field, each applied to the relaxed cell. An axis's soft mode is the lowest transverse vibration that gives at least a tenth of the ions' permittivity along it, or else the one that gives most. Where several give about a tenth, a slight change in the forces can change which that is. A negative frequency is an imaginary one. A polar distortion is one that allows a polarisation which the ions on their ideal sites wouldn't, and may be only a dopant's off-centring. Shifts are from the nearest ideal sites, less the anions' mean shift. Their polarisation has no part from the electrons, and includes that of the atoms that move around a dopant or vacancy, which isn't ferroelectricity. Space groups hold within 0.012 Å, and coordinations are Hoppe's effective ones. A cell's framework is the bonds of the cations on Ti's sites, up to 1.3 times each one's mean length. The cell counts as its phase while it keeps most of the ideal framework's bonds, gains few others, and keeps roughly its shape, so it may be tilted, distorted, or rebuilt around a dopant.", "known_errors": ["Against measurements, where the first method is judged by marks that were set beforehand. In these checks alone, a cell with any polar distortion counts as having a 1/ε of 0, since none of the measured crystals is ferroelectric.", "1/ε of titanates and KTaO₃ at room temperature, in r²SCAN+rVV10, PBEsol and the LDA: 5 values are off by a mean 46%, 61% and 32%, or with signs −43%, −61% and −12% (mark 20%). That misses. Scored again afterwards, with each polar cell's own permittivity: 5 values are off by a mean 36%, 42% and 32%, or with signs −33%, −41% and −12%.", "1/ε of rutile, titanates and BaZrO₃ under 50 K, in r²SCAN+rVV10, PBEsol and the LDA: 6 values are off by a mean 32%, 49% and 31%, or with signs −27%, −49% and −2.7% (mark 20%). That misses.", "1/ε between undoped oxides or their axes, in r²SCAN+rVV10, PBEsol and the LDA: 20 changes are off by 23%, 24% and 26% of their mean size (mark 50%); the sign is right in 20, 20 and 20 of 20 (mark 80%). That passes. Scored again afterwards, with each polar cell's own permittivity: 20 changes are off by 24%, 26% and 26% of their mean size; the sign is right in 20, 19 and 20 of 20.", "1/ε with doping or alloying, in rutile, perovskites and MgO, where Al in rutile has only a sign, in r²SCAN+rVV10, PBEsol and the LDA: 7 changes are off by 132%, 122% and 136% of their mean size (mark 50%); the sign is right in 8, 5 and 7 of 10 (mark 80%). That misses. Scored again afterwards, with each polar cell's own permittivity: 7 changes are off by 62%, 72% and 63% of their mean size; the sign is right in 8, 6 and 7 of 10.", "Whether a crystal, alloy or strained film is ferroelectric when cold, in r²SCAN+rVV10, PBEsol and the LDA: it's right in 17, 15 and 17 of 19 (mark 80%). That passes.", "SrTiO₃'s permittivity between ±1 MV/cm at room temperature, from a fit that is probably extrapolated, and which of two directions in rutile a field lowers more, in r²SCAN+rVV10, PBEsol and the LDA: 1 value is off by 39%, 54% and 17%, or with signs 39%, 54% and 17% (mark 30%); the sign is right in 1, 1 and 1 of 1 (mark 100%). That misses.", "Undoped oxides' soft modes at room temperature, in r²SCAN+rVV10, PBEsol and the LDA: 11 values are off by a mean 17%, 27% and 15%, or with signs −14%, −27% and −9% (mark 15%). That misses.", "Undoped oxides' lattice constants at room temperature, in r²SCAN+rVV10, PBEsol and the LDA: 12 values are off by a mean 0.2%, 0.3% and 1.2%, or with signs −0.2%, −0.3% and −1.2% (mark 0.5%). That passes.", "Undoped oxides' optical permittivity, which for the first method is PBEsol's on its structure, in r²SCAN+rVV10, PBEsol and the LDA: 7 values are off by a mean 15%, 16% and 15%, or with signs 15%, 16% and 15% (mark 10%). That misses.", "Undoped oxides' gaps, mostly optical ones, in HSE06, the dielectric-dependent hybrid, r²SCAN+rVV10, PBEsol and the LDA: 18 values are off by a mean 8%, 6%, 29%, 42% and 40%, or with signs −2.6%, 3.0%, −29%, −42% and −40% (mark 10%); 11 changes are off by 38%, 20%, 38%, 48% and 43% of their mean size (mark 50%); the sign is right in 10, 11, 10, 9 and 10 of 11 (mark 80%). That passes.", "Undoped SrTiO₃ is slightly ferroelectric here in r²SCAN+rVV10 and PBEsol, but not in the LDA, so a change that undoes this can raise its permittivity. The real crystal isn't polar even when cold, because of its ions' quantum motion, which is left out here.", "A ferroelectric cell's permittivity is that of one frozen domain. So a dopant or strain that makes it more polar can lower it here, and yet raise it at room temperature, by bringing the Curie point nearer. No such permittivity has a check against measurements.", "A finer k-mesh moved a soft mode's force constant by up to 0.1 eV/Å² in rutile, anatase and SrTiO₃, which is about 3% of a permittivity of 100, and 30% of one of 1,000. Equivalent axes can differ by as much. Four cases were repeated whole on finer meshes, which moved their gaps by under 1%.", "In the first 63 repeats in Quantum ESPRESSO, with other potentials, PBEsol's 1/ε differed by a median 3%. Soft crystals differed more: KTaO₃'s permittivity was about 330 here and 2,500 there, and BaO's 109 and 75.", "A doped cell is one arrangement, and not an average over them. So the arrangement, and the cell's shape, can decide the sign of a change, and of a trend with the share.", "The learned potential slightly favours polar forms. Of the first 135 cells that were searched again from another seed, two ended lower, by 1 and 4 meV per formula unit. "], "doubts": ["Some of these results are doubtful; see the notes after them."], "static_permittivity_along_a_b_c": {"r²SCAN+rVV10": [36.5, 36.5, 59.6], "PBEsol": [39.8, 39.8, 53.2], "LDA": [114, 114, 76.3]}, "mean_static_permittivity": {"r²SCAN+rVV10": 44.2, "PBEsol": 44.3, "LDA": 102}, "principal_static_permittivities": {"r²SCAN+rVV10": [25.8, 40.8, 66.0], "PBEsol": [29.0, 42.5, 61.3], "LDA": [38.0, 43.2, 223]}, "optical_permittivity_along_a_b_c": {"PBEsol on the r²SCAN+rVV10 structure": [5.68, 5.68, 5.83], "PBEsol": [5.71, 5.71, 5.84], "LDA": [5.85, 5.85, 6.01]}, "along c (the most polarisable axis in PBEsol)": {"static_permittivity's_numerical_range": {"r²SCAN+rVV10": [55.8, 64.4], "PBEsol": [50.5, 56.8], "LDA": [62.4, 150]}, "permittivity_between_fields_of_±1_MV_per_cm": {"r²SCAN+rVV10": 60.4, "PBEsol": 54.0, "LDA": 66.6}, "polarisation_gained_in_each_field_uC_per_cm2": {"r²SCAN+rVV10": [5.62, 4.9], "PBEsol": [4.79, 4.59], "LDA": [6.43, 5.19]}, "energy_stored_in_each_field_J_per_cm3": {"r²SCAN+rVV10": [2.87, 2.41], "PBEsol": [2.43, 2.28], "LDA": [3.01, 2.42]}}, "soft_mode_along_a_b_c_per_cm": {"r²SCAN+rVV10": [55, 55, 49], "PBEsol": [50, 50, 50], "LDA": [21, 21, 21]}, "its_share_of_the_ions'_permittivity": {"r²SCAN+rVV10": [0.09, 0.09, 0.29], "PBEsol": [0.11, 0.11, 0.18], "LDA": [0.71, 0.71, 0.45]}, "the_cell's_lowest_and_highest_optical_vibration_per_cm": {"PBEsol": [50, 780]}, "gap_eV": {"r²SCAN+rVV10": 3.28, "PBEsol": 2.9, "LDA": 2.74, "HSE06": 4.28, "dielectric-dependent hybrid": 4.39}, "dielectric-dependent_hybrid's_share_of_exact_exchange": 0.175, "space_group": {"r²SCAN+rVV10": "Cc, whose arrangement is itself polar", "PBEsol": "Cc, whose arrangement is itself polar", "LDA": "Cc, whose arrangement is itself polar"}, "a_b_c_A": {"r²SCAN+rVV10": [4.007, 4.007, 3.969], "PBEsol": [3.998, 3.998, 3.967], "LDA": [3.949, 3.949, 3.926]}, "angles_deg": {"r²SCAN+rVV10": [90.3, 90.3, 89.6], "PBEsol": [90.4, 90.4, 89.6], "LDA": [90.2, 90.2, 89.9]}, "volume_per_formula_unit_A3": {"r²SCAN+rVV10": 63.74, "PBEsol": 63.41, "LDA": 61.22}, "mean_polar_shift_of_Ti_along_a_b_c_A": {"r²SCAN+rVV10": [0.154, 0.154, -0.019], "PBEsol": [0.154, 0.154, -0.025], "LDA": [0.128, 0.128, -0.045]}, "polarisation_of_the_ions'_shifts_by_formal_charges_uC_per_cm2": {"r²SCAN+rVV10": 47.2, "PBEsol": 46.9, "LDA": 41.4}, "mean_angle_at_the_anions_that_join_octahedra_deg": {"r²SCAN+rVV10": 157.7, "PBEsol": 157.1, "LDA": 156.7}, "what_explains_them_in_r²SCAN+rVV10": {"by_element": {"Sr": {"mean_bond_A": 2.644, "shortest_bond_A": 2.5, "coordination": 8.2, "largest_shift_A": 0.34, "mean_PBEsol_born_charge_along_a_b_c_e": [2.75, 2.75, 2.56]}, "Bi": {"mean_bond_A": 2.351, "shortest_bond_A": 2.213, "coordination": 5.2, "largest_shift_A": 0.68, "mean_PBEsol_born_charge_along_a_b_c_e": [4.24, 4.24, 4.78]}, "Ti": {"mean_bond_A": 1.934, "shortest_bond_A": 1.819, "coordination": 5.2, "largest_shift_A": 0.26, "mean_PBEsol_born_charge_along_a_b_c_e": [5.51, 5.51, 5.79]}, "Sc": {"mean_bond_A": 2.084, "shortest_bond_A": 2.023, "coordination": 5.8, "largest_shift_A": 0.24, "mean_PBEsol_born_charge_along_a_b_c_e": [4.25, 4.25, 4.15]}, "O": {"largest_shift_A": 0.59, "mean_PBEsol_born_charge_along_a_b_c_e": [-2.79, -2.79, -2.88]}}, "framework's_bonds": {"ideal": 48, "lost": 0, "new": 0}, "valence_edge": {"over_the_mean_potential_at_the_oxygen_cores_eV": 122.15, "elements'_shares": {"O": 0.73, "Bi": 0.24}}, "conduction_edge": {"over_the_mean_potential_at_the_oxygen_cores_eV": 125.43, "elements'_shares": {"Ti": 0.83, "O": 0.1, "Sc": 0.05}}}, "changes": {"from": "perovskite SrTiO₃, stress-free", "1000 over the mean static permittivity": {"r²SCAN+rVV10": 21.1, "PBEsol": 19.5, "LDA": 8.3, "methods_agree_on_the_sign": "yes"}, "the permittivity between fields of ±1 MV/cm along the most polarisable axis": {"r²SCAN+rVV10": -178.6, "PBEsol": -213.0, "LDA": -128.4, "methods_agree_on_the_sign": "yes"}, "the gap, in eV": {"r²SCAN+rVV10": 0.9, "PBEsol": 0.78, "LDA": 0.76, "HSE06": 0.79, "dielectric-dependent hybrid": 0.97, "methods_agree_on_the_sign": "yes"}}, "r²SCAN+rVV10_structure": {"cell_A": [[8.014, 0.031, -0.024], [0.031, 8.014, -0.024], [-0.024, -0.024, 7.939]], "fractional_positions": {"Sr": "0.0148 0.0227 0.9976; 0.0227 0.0148 0.4976; 0.0197 0.4850 0.9986; 0.4850 0.0197 0.4986", "Bi": "0.0520 0.5419 0.4849; 0.5419 0.0520 0.9849; 0.5373 0.5258 0.9716; 0.5258 0.5373 0.4716", "Ti": "0.2670 0.2508 0.2415; 0.2508 0.2670 0.7415; 0.2498 0.7670 0.7642; 0.7670 0.2498 0.2642", "Sc": "0.2530 0.7576 0.2353; 0.7576 0.2530 0.7353; 0.7531 0.7542 0.2450; 0.7542 0.7531 0.7450", "O": "0.2538 0.2402 0.0074; 0.9918 0.2343 0.2376; 0.2531 0.0080 0.2690; 0.2402 0.2538 0.5074; 0.0080 0.2531 0.7690; 0.2343 0.9918 0.7376; 0.1834 0.7553 0.9900; 0.9991 0.7514 0.3106; 0.2154 0.4884 0.2540; 0.2824 0.7196 0.5092; 0.0019 0.7395 0.6948; 0.2551 0.4953 0.7649; 0.7196 0.2824 0.0092; 0.4953 0.2551 0.2649; 0.7395 0.0019 0.1948; 0.7553 0.1834 0.4900; 0.4884 0.2154 0.7540; 0.7514 0.9991 0.8106; 0.7689 0.6724 0.9980; 0.4986 0.6951 0.2144; 0.7611 0.4841 0.3113; 0.6724 0.7689 0.4980; 0.4841 0.7611 0.8113; 0.6951 0.4986 0.7144"}}, "notes_on_the_results": {"doubts": ["In the LDA a vibration that carries a dipole is so soft that the static permittivity along c (the most polarisable axis in PBEsol) is uncertain by more than 20%.", "In r²SCAN+rVV10, PBEsol and the LDA the cell is polar, so its permittivity may be a frozen ferroelectric's, and far from that at room temperature."]}, "run_times": ["a search with the learned potential PET-MAD, 3 runs (20 to 40 atoms): 102 to 246 s each on 16 vCPUs (AMD EPYC, Intel Xeon).", "PBEsol relaxation in VASP, 2 runs (40 atoms): 389 to 510 s each on 32 vCPUs (AMD EPYC, Intel Xeon).", "PBEsol forces on displaced atoms in VASP, 7 runs (40 atoms): 1,309 to 2,391 s each on 32 vCPUs (AMD EPYC, Intel Xeon).", "r²SCAN+rVV10 relaxation in VASP (40 atoms): 1,104 s on 32 vCPUs (Intel Xeon).", "PBEsol permittivity and Born charges by perturbation theory in VASP, 2 runs (40 atoms): 2,335 to 2,945 s each on 32 vCPUs (AMD EPYC).", "r²SCAN+rVV10 forces on displaced atoms in VASP, 6 runs (40 atoms): 1,002 to 1,610 s each on 32 vCPUs (AMD EPYC, Intel Xeon).", "LDA relaxation in VASP (40 atoms): 1,273 s on 32 vCPUs (AMD EPYC).", "LDA forces on displaced atoms in VASP, 3 runs (40 atoms): 378 to 1,873 s each on 32 vCPUs (AMD EPYC).", "r²SCAN+rVV10 relaxation under constant forces in VASP, 2 runs (40 atoms): 1,663 to 2,005 s each on 32 vCPUs (AMD EPYC).", "r²SCAN+rVV10 levels on a fine mesh in VASP (40 atoms): 762 s on 32 vCPUs (AMD EPYC).", "PBEsol relaxation under constant forces in VASP, 2 runs (40 atoms): 329 to 621 s each on 32 vCPUs (AMD EPYC, Intel Xeon).", "PBEsol levels on a fine mesh in VASP, 2 runs (40 atoms): 537 to 594 s each on 32 vCPUs (AMD EPYC, Intel Xeon).", "LDA permittivity and Born charges by perturbation theory in VASP (40 atoms): 3,041 s on 32 vCPUs (Intel Xeon).", "LDA relaxation under constant forces in VASP, 2 runs (40 atoms): 590 to 689 s each on 32 vCPUs (AMD EPYC, Intel Xeon).", "LDA levels on a fine mesh in VASP (40 atoms): 878 s on 32 vCPUs (AMD EPYC).", "HSE06 single point in VASP, 3 runs (20 to 40 atoms): 371 to 1,214 s each on 32 vCPUs (AMD EPYC).", "dielectric-dependent hybrid single point in VASP (40 atoms): 1,049 s on 32 vCPUs (AMD EPYC).", "PBEsol relaxation in VASP, 7 runs (20 atoms): 125 to 335 s each on 16 vCPUs (AMD EPYC, Intel Xeon).", "PBEsol forces on displaced atoms in VASP, 6 runs (20 atoms): 828 to 1,398 s each on 16 vCPUs (AMD EPYC, Intel Xeon).", "r²SCAN+rVV10 relaxation in VASP, 5 runs (20 atoms): 293 to 1,327 s each on 16 vCPUs (AMD EPYC, Intel Xeon).", "PBEsol permittivity and Born charges by perturbation theory in VASP, 3 runs (20 atoms): 1,178 to 1,308 s each on 16 vCPUs (AMD EPYC).", "r²SCAN+rVV10 forces on displaced atoms in VASP, 5 runs (20 atoms): 593 to 1,034 s each on 16 vCPUs (AMD EPYC, Intel Xeon).", "LDA relaxation in VASP, 5 runs (20 atoms): 139 to 856 s each on 16 vCPUs (AMD EPYC, Intel Xeon).", "LDA forces on displaced atoms in VASP, 5 runs (20 atoms): 135 to 638 s each on 16 vCPUs (AMD EPYC).", "PBEsol levels on a fine mesh in VASP, 2 runs (20 atoms): 176 to 255 s each on 16 vCPUs (AMD EPYC)."]}